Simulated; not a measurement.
{"subject": "a clean grain boundary", "material": "Cu (fcc)", "boundary": "Σ9 (552)/(-1-12)[1-10] asymmetric tilt boundary", "method": "Plane-wave PAW DFT in our DFT code, at 0 K, without vibrations or spin–orbit coupling. The cell is a periodic bicrystal of 122 atoms, with two equivalent boundaries about 15 Å apart. r²SCAN relaxed its atoms (to 0.01 eV/Å, from a shaken start in place of the program's test for saddles) and its third vector, with the other two held at r²SCAN's bulk lattice. The boundary's energy is the bicrystal's excess over the perfect crystal, on the same k-points in the plane. The work of separation is the energy to part one boundary into two faces in the same repeat, so it has no plastic work and no larger reconstruction. The faces are as the cut leaves them, and may keep part of the boundary. r²SCAN relaxed the faces on a coarser mesh, and their energy is on the bicrystal's. The values in PBEsol and RPBE are single points on r²SCAN's structures, scaled evenly to each method's own bulk volume. The bicrystal's mesh has 72 k-points, a Gaussian smearing of 0.15 eV is extrapolated to none, and the smooth cutoff's middle is 450 eV in r²SCAN, 450 eV in PBEsol and 450 eV in RPBE. The search for lower electronic states was on for these energies.", "search": "Potentials only proposed the structures. 4,710 trials, many with annealing, varied the grains' slide and the boundary's number of atoms, in repeats of up to 2 coincidence cells. Most ran on the learned potential NEP89, and the learned potential PET-MAD ranked the best. The first two searches, which were independent, ended on the same energy. r²SCAN relaxed 3 candidates, and this is the lowest that ended soundly, or the simplest within 0.003 J/m² plus 0.7% of it. The cut is the weakest that the potential found among 94 flat and wavy ones, with the two weakest compared in r²SCAN.", "lab_check": "This sort missed its lab check, of clean boundaries in metals. The median of three of our higher-energy boundaries stood for a polycrystal. The energies were measured hot, and ours are at 0 K. Works of separation are unchecked.", "our_tests": "These are of samples from all our crystals. Of 62 boundaries searched again, about three times as long and from other seeds, 4 fell by 3 to 5% in energy and no other by over 1%. In 30, grains 1.7 times as thick changed the energy by 1.3% on average (at most 6.5%), and the excess volume by 0.03 Å (10% of its mean). Relaxing 13 again, with no symmetry and the program's own tolerances and test for saddles, left 12 within 0.5%, while one grain of the other transformed. On six, VASP's r²SCAN was within 3% of our DFT code's in the work of separation, and in the energy within 4%, or 0.003 J/m² for a twin of 0.02.", "doubts": ["Some of these results are doubtful; see the notes after them."], "geometry": {"disorientation_deg": 38.9, "lower_grain's_directions": {"x": "[1-10]", "y": "[11-5]"}, "r²SCAN_lattice_constants_A": [3.576, 3.576, 3.576], "in_series": ["the misorientation of the (114) twin, on other planes through [1-10], at 54.7° (the plane's inclination to (114))"]}, "boundary_energy_J_m2": {"r²SCAN": 0.834, "PBEsol": 0.861, "RPBE": 0.676}, "work_of_separation_J_m2": {"r²SCAN": 2.76, "PBEsol": 2.92, "RPBE": 1.92}, "agreement": "The methods agree on the sign of the boundary's energy, and span 22% of r²SCAN's value. The methods agree on the sign of the work of separation, and span 36% of r²SCAN's value.", "r²SCAN_form": {"about": "A bond joins atoms within 3.05 Å. An atom is disturbed if its nearest shells, of twelve or more atoms, lie, as a root mean square, over a tenth of the shortest bond from their places in either grain. A hole's radius is the distance from its middle to the nearest nucleus. Counts are for one boundary.", "excess_volume_A3_per_A2": 0.17, "repeat_in_coincidence_cells": 1, "repeat's_area_A2": 47.0, "the_boundary's_plane_is": "no mirror or glide plane", "disturbed_atoms_per_nm2": 59.6, "net_bonds_missing_per_nm2": 8.5, "bonds_cut_in_separation_per_nm2": 59.6, "shortest_distances_A": {"bicrystal": {"Cu–Cu": 2.35}, "bulk": {"Cu–Cu": 2.53}}, "roomiest_hole's_radius_A": {"bicrystal": 2.07, "bulk": 1.79}}, "r²SCAN_sites": {"about": "The 12 most disturbed of the boundary's unlike sites, and then the bulk's.", "columns": ["element", "height_over_the_boundary_A", "in_each_repeat", "bonds", "shortest_bond_A", "mean_bond_A", "voronoi_volume_A3", "bader_charge_e"], "rows": [["Cu", -0.93, 1, 11, 2.35, 2.49, 11.2, -0.04], ["Cu", 0.25, 1, 11, 2.43, 2.48, 11.4, -0.01], ["Cu", 0.29, 1, 11, 2.4, 2.5, 11.4, -0.04], ["Cu", -2.35, 1, 11, 2.46, 2.6, 12.9, 0.04], ["Cu", -1.87, 1, 12, 2.45, 2.53, 11.5, -0.02], ["Cu", 1.25, 1, 11, 2.44, 2.52, 11.8, 0.0], ["Cu", -3.5, 1, 10, 2.35, 2.48, 11.9, -0.02], ["Cu", -1.15, 1, 10, 2.35, 2.52, 12.4, 0.01], ["Cu", -0.15, 1, 12, 2.46, 2.55, 11.7, 0.01], ["Cu", 0.97, 1, 12, 2.4, 2.51, 10.9, -0.03], ["Cu", -1.17, 1, 11, 2.43, 2.51, 11.7, 0.0], ["Cu", 2.31, 1, 12, 2.41, 2.51, 11.0, -0.04], ["Cu", "bulk", null, 12, 2.53, 2.53, 11.4, 0.0]]}, "r²SCAN_other_forms": [{"repeat_in_coincidence_cells": 1, "boundary_energy_J_m2": 0.846, "excess_volume_A3_per_A2": 0.17}, {"repeat_in_coincidence_cells": 1, "boundary_energy_J_m2": 0.847, "excess_volume_A3_per_A2": 0.17}], "r²SCAN_structure": {"about": "The relaxed bicrystal, in Cartesian Å. One boundary lies at z = 15.01, and the other at about 0.", "cell": [[2.528, 0.0, 0.0], [0.0, 18.58, 0.0], [0.0, 9.099, 30.025]], "atoms": ["Cu 1.90 4.57 0.05", "Cu 0.63 14.81 0.11", "Cu 0.63 17.33 0.77", "Cu 1.90 12.87 0.99", "Cu 0.63 6.57 1.01", "Cu 1.90 0.91 1.10", "Cu 1.90 8.71 1.71", "Cu 0.63 3.09 1.87", "Cu 1.90 15.71 2.19", "Cu 0.63 10.88 2.26", "Cu 1.90 5.14 2.61", "Cu 0.63 18.13 2.98", "Cu 1.90 12.79 3.33", "Cu 0.63 7.27 3.37", "Cu 1.90 1.66 3.56", "Cu 1.90 9.39 4.07", "Cu 0.63 14.75 4.07", "Cu 0.63 3.75 4.29", "Cu 1.90 16.80 4.67", "Cu 0.63 11.36 4.92", "Cu 1.90 5.86 5.02", "Cu 0.63 18.89 5.34", "Cu 1.90 13.39 5.76", "Cu 0.63 7.96 5.76", "Cu 1.90 2.39 6.00", "Cu 0.63 15.48 6.45", "Cu 1.90 9.98 6.59", "Cu 0.63 4.48 6.70", "Cu 1.90 17.55 7.09", "Cu 0.63 12.01 7.41", "Cu 1.90 6.57 7.44", "Cu 0.63 19.61 7.76", "Cu 1.90 14.10 8.15", "Cu 0.63 8.60 8.26", "Cu 1.90 3.10 8.40", "Cu 0.63 16.19 8.85", "Cu 1.90 10.61 9.09", "Cu 0.63 5.19 9.09", "Cu 1.90 18.27 9.51", "Cu 0.63 12.72 9.83", "Cu 1.90 7.22 9.93", "Cu 0.63 20.36 10.18", "Cu 1.90 14.83 10.56", "Cu 1.90 3.83 10.78", "Cu 0.63 9.19 10.78", "Cu 0.63 16.92 11.29", "Cu 1.90 11.31 11.48", "Cu 0.63 5.79 11.52", "Cu 1.90 19.03 11.87", "Cu 0.63 13.44 12.24", "Cu 1.90 7.70 12.59", "Cu 0.63 21.45 12.66", "Cu 1.90 15.49 12.98", "Cu 0.63 9.87 13.14", "Cu 0.63 17.67 13.75", "Cu 1.90 12.01 13.84", "Cu 0.63 5.71 13.86", "Cu 1.90 19.83 14.08", "Cu 1.90 22.35 14.74", "Cu 0.63 14.01 14.80", "Cu 0.63 7.96 14.86", "Cu 1.90 10.04 15.26", "Cu 1.90 16.11 15.30", "Cu 0.63 20.57 15.99", "Cu 1.90 6.10 16.00", "Cu 1.90 18.45 16.17", "Cu 1.90 12.34 16.26", "Cu 0.63 22.81 16.97", "Cu 1.90 8.30 17.18", "Cu 0.63 10.43 17.30", "Cu 0.63 16.65 17.32", "Cu 1.90 14.54 17.34", "Cu 1.90 20.90 18.00", "Cu 0.63 6.40 18.22", "Cu 0.63 12.67 18.44", "Cu 0.63 18.86 18.48", "Cu 1.90 23.03 19.18", "Cu 1.90 10.68 19.33", "Cu 1.90 16.90 19.35", "Cu 0.63 8.56 19.50", "Cu 0.63 14.81 19.69", "Cu 0.63 20.99 20.09", "Cu 1.90 6.57 20.44", "Cu 1.90 12.81 20.64", "Cu 1.90 18.97 20.78", "Cu 0.63 23.11 21.35", "Cu 0.63 10.76 21.38", "Cu 0.63 16.91 21.42", "Cu 1.90 8.67 21.82", "Cu 1.90 14.85 21.99", "Cu 1.90 21.04 22.25", "Cu 0.63 25.22 22.63", "Cu 0.63 12.83 22.88", "Cu 0.63 19.01 23.06", "Cu 1.90 10.76 23.45", "Cu 1.90 16.92 23.50", "Cu 1.90 23.15 23.52", "Cu 0.63 8.71 24.09", "Cu 0.63 14.87 24.23", "Cu 0.63 21.10 24.44", "Cu 1.90 25.27 24.78", "Cu 1.90 12.87 25.18", "Cu 1.90 19.11 25.37", "Cu 0.63 10.78 25.52", "Cu 0.63 17.00 25.55", "Cu 0.63 23.23 25.70", "Cu 1.90 8.81 26.39", "Cu 1.90 15.01 26.43", "Cu 1.90 21.27 26.66", "Cu 0.63 25.36 26.87", "Cu 0.63 13.14 27.54", "Cu 1.90 11.03 27.56", "Cu 1.90 17.25 27.58", "Cu 0.63 19.38 27.70", "Cu 1.90 23.45 27.91", "Cu 0.63 15.33 28.62", "Cu 0.63 9.23 28.71", "Cu 0.63 21.58 28.88", "Cu 1.90 25.69 28.89", "Cu 0.63 11.57 29.58", "Cu 0.63 17.64 29.61", "Cu 1.90 19.72 30.02"]}, "notes_on_the_results": {"doubts": ["The grains are distorted even in their middles (an atom's neighbours lie up to 0.19 Å from their places), so the two boundaries interact. ", "Its other forms may differ from it only in their grains' thickness."]}, "run_times": ["search for the boundary's low forms, on the learned potential NEP89 (in LAMMPS) and the learned potential PET-MAD, 4 runs: 1,337 to 1,959 s each on 16 vCPUs (AMD EPYC, Intel Xeon).", "r²SCAN relaxation of the bulk, in our DFT code (1 atoms): 13 s on 16 vCPUs (AMD EPYC).", "r²SCAN relaxation of one form of the boundary, with single points of it and of the perfect crystal, in our DFT code, 3 runs (122 to 127 atoms): 708 to 815 s each on 16 vCPUs (AMD EPYC).", "r²SCAN single points of the bicrystal and the perfect crystal, in our DFT code, 3 runs (63 to 127 atoms): 2,212 to 5,170 s each on 32 vCPUs (AMD EPYC, Intel Xeon).", "search for the weakest cut, on the learned potential PET-MAD (122 atoms): 172 s on 16 vCPUs (AMD EPYC).", "r²SCAN relaxation and single point of the cleaved cell, in our DFT code, 2 runs (122 atoms): 1,122 to 1,677 s each on 32 vCPUs (AMD EPYC, Intel Xeon).", "PBEsol relaxation of the bulk, in our DFT code (1 atoms): 12 s on 16 vCPUs (AMD EPYC).", "PBEsol single points of the bicrystal and the perfect crystal, in our DFT code (63 atoms): 1,646 s on 16 vCPUs (AMD EPYC).", "PBEsol single point of the cleaved cell, in our DFT code (122 atoms): 492 s on 32 vCPUs (Intel Xeon).", "RPBE relaxation of the bulk, in our DFT code (1 atoms): 13 s on 16 vCPUs (AMD EPYC).", "RPBE single points of the bicrystal and the perfect crystal, in our DFT code (63 atoms): 2,151 s on 16 vCPUs (Intel Xeon).", "RPBE single point of the cleaved cell, in our DFT code (122 atoms): 532 s on 32 vCPUs (AMD EPYC)."]}